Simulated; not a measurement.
{"formula": "La2RuP", "space_group": "Amm2", "property": "Mössbauer parameters", "of": {"nucleus": "99Ru"}, "method": {"name": "r²SCAN", "program": "dft", "known_error": "In our tests its isomer shifts missed 11 measured ones by 0.06 mm/s on average, of a range of 1.9."}, "notes": ["The parameters are for atoms at rest. Velocities are for the γ ray of 89.4 keV. The coupling is eQVzz, for the excited level's tabulated quadrupole moment Q of +231 mb (Stone, IAEA, INDC(NDS)-0833, 2021).", "The isomer shift is against Ru metal, from the density at the nucleus by a straight line that is fitted to the measured shifts of 11 sites. Four of those are complex ions, which we calculated in salts of our own choice. We haven't compared this nucleus's calculated couplings with measured ones."], "structure": {"cell": {"a": 4.186, "b": 4.235, "c": 10.844}, "sites": [["La", "2a", 0, 0, 0], ["La", "2b", 0.5, 0, 0.2736], ["Ru", "2a", 0, 0, 0.7022], ["P", "2b", 0.5, 0, 0.5718]], "relaxed_in": "r²SCAN", "starting_structure": "a calculated one from the Alexandria database"}, "values": {"sites": {"Ru": {"isomer_shift_mm_per_s": -0.27, "quadrupole_coupling_mm_per_s": 0.57, "Vzz_1e21_V_per_m2": 7.3, "asymmetry": 0.79, "Vzz_axis": "along b"}}}, "ground_state": {"method": "r²SCAN", "program": "dft", "energy_above_hull_meV_per_atom": 118, "magnetic_order": "none"}, "notes_on_the_results": {"notes": ["By Löwdin's projections, Ru's d orbitals hold 7.50 electrons, and dxy + dx²−y² − (dxz + dyz)/2 − dz² is −0.17, with z along the axis of Vzz. These counts move charge from anions to cations, so they compare only between sites with like neighbours, and to about 0.03 electron. A positive imbalance makes Vzz more positive, but uneven p orbitals, which aren't counted, often outweigh it."]}, "run_times": {"this_property": ["r²SCAN single point with electric field gradients, 2 runs (4 atoms): 17 s (4,000 k-points) and 48 s (10,752 k-points) on 16 vCPUs (AMD EPYC).", "r²SCAN single point (4 atoms, 2,160 k-points): 41 s on 4 vCPUs (AMD EPYC).", "Together these used 20 vCPU-minutes."]}}